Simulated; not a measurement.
{"formula": "BaCdBi2", "space_group": "I4/mmm", "property": "relaxed structure and formation energy", "method": {"name": "r²SCAN+rVV10", "program": "dft", "known_error": "On compounds with a large volume per atom in our tests, it missed measured formation enthalpies by 0.06 eV per atom and volumes by 1.7% on average. Its competing phases and elements may have used one too. Put on one zero, their energies agreed within 0.13 meV per atom in nine of ten, but about one magnetic run in fifty ended in another state."}, "notes": ["A learned potential took the relaxation's first steps, and DFT finished it. No distortion of lower symmetry was looked for, except any that an order of spins or orbitals brings, so the crystal may be unstable against one.", "The hull is built from a list of measured and predicted phases of these elements, in the same method. Most of those were relaxed by a learned potential and then loosely by DFT, which in a few left the potential's cell as it was.", "Without spin–orbit coupling, which lowers free atoms of Tl, Pb, Bi and Po, the cohesive energy is too high.", "A label such as Bi1 counts that element's sites, in the structure's order.", "The formation energy is relative to bcc Ba, hcp Cd and rhombohedral Bi.", "Our list of phases has no other structure of this formula, so none was compared."], "caution": "Some of these results are doubtful; see the notes after them.", "structure": {"cell": {"a": 4.692, "c": 24.3}, "sites": [["Ba", "4e", 0, 0, 0.115], ["Cd", "4d", 0, 0.5, 0.25], ["Bi", "4c", 0, 0.5, 0], ["Bi", "4e", 0, 0, 0.3282]], "relaxed_in": "r²SCAN+rVV10", "before_relaxation": {"source": "a calculated one from the Materials Project", "space_group": "I4/mmm", "cell": {"a": 4.731, "c": 24.815}, "sites": [["Ba", "4e", 0, 0, 0.1143], ["Cd", "4d", 0, 0.5, 0.25], ["Bi", "4c", 0, 0.5, 0], ["Bi", "4e", 0, 0, 0.3271]]}}, "values": {"formation_energy_eV_per_atom": -0.671, "energy_above_hull_meV_per_atom": 0, "cohesive_energy_eV_per_atom": 2.83, "band_gap_eV": 0.0, "states_at_fermi_level_per_eV_per_atom": null, "unenhanced_sommerfeld_coefficient_mJ_per_K2_per_mol_of_atoms": null, "density_g_per_cm3": 8.29, "volume_Å3_per_atom": 33.43, "magnetic_order": "none", "formation_energy_with_spin_orbit_eV_per_atom": -0.668, "band_gap_with_spin_orbit_eV": 0.0, "states_at_fermi_level_with_spin_orbit_per_eV_per_atom": null, "dimensions_of_bonding": 3, "is_polar": false, "nearest_neighbours_Å": {"Cd–Bi": 3.02, "Bi–Bi": 3.32, "Ba–Bi": 3.59}, "neighbours": {"Ba": "8 Bi (4 at 3.59 and 4 at 3.65 Å) and 4 Cd at 4.03 Å", "Cd": "4 Bi at 3.02 Å, 4 Cd at 3.32 Å and 4 Ba at 4.03 Å", "Bi1": "4 Bi at 3.32 Å and 4 Ba at 3.65 Å", "Bi2": "4 Cd at 3.02 Å and 4 Ba at 3.59 Å"}, "lowest_mixture_of_other_formulas": [{"formula": "Ba2Cd3Bi4", "space_group": "Cmce", "share_of_atoms": 0.75, "formation_energy_eV_per_atom": -0.601, "structure_is_from": "the Materials Project"}, {"formula": "BaBi2", "space_group": "P2_1/m", "share_of_atoms": 0.25, "formation_energy_eV_per_atom": -0.817, "structure_is_by_analogy": true}], "energy_above_that_mixture_meV_per_atom": -16}, "measured": ["Measured: density 8.27 g/cm³ (SrZnBi2 type, single crystal, X-ray density, X-ray diffraction)."], "notes_on_the_results": {"notes": ["The values with spin–orbit coupling rest on a further run, with no atom moved. All the others leave it out. Its states at the Fermi level have no value with spin–orbit coupling, since the further runs, on their own k-points, don't agree well enough with the ground state.", "The relaxed crystal is itself among the listed phases, one from the Materials Project, and the Materials Project or the COD lists a sample in its space group.", "No moments survive from a start with parallel spins.", "It has no gap, as the valence and conduction bands overlap, by at least 0.12 eV.", "With spin–orbit coupling it has no gap, as the valence and conduction bands touch. Without it there is none, as they overlap by at least 0.12 eV.", "Its bands, in r²SCAN+rVV10, touch or overlap only slightly, and that functional can close a real gap.", "No value is given for the states at the Fermi level or the Sommerfeld coefficient, since the k-mesh may be too coarse for them."]}, "run_times": {"relaxation_and_ground_state": ["r²SCAN+rVV10 single point, 4 runs (8 atoms): from 10 s (128 k-points, light settings) to 17 s (324 k-points) on 4 vCPUs (AMD EPYC), summing to 55 s.", "r²SCAN+rVV10 relaxation (8 atoms, 128 k-points, 6 steps): 9 s on 16 vCPUs (AMD EPYC).", "r²SCAN+rVV10 single point with band energies, 3 runs (8 atoms, 243 k-points): from 9 s (bands at 65 k-points) to 14 s (bands at 294 k-points) on 16 vCPUs (AMD EPYC), summing to 33 s.", "r²SCAN+rVV10 single point with band energies (8 atoms, 243 k-points, bands at 40 k-points): 17 s on 4 vCPUs (AMD EPYC).", "r²SCAN+rVV10 single point with density of states (8 atoms, 72 k-points, 576-point k-mesh for the density of states): 45 s on 4 vCPUs (Intel Xeon).", "r²SCAN+rVV10+SOC single point with density of states (8 atoms, 72 k-points, 576-point k-mesh for the density of states): 70 s on 16 vCPUs (AMD EPYC).", "r²SCAN+rVV10+SOC single point with band energies (8 atoms, 72 k-points, bands at 11 k-points): 13 s on 16 vCPUs (AMD EPYC).", "Together these used 41 vCPU-minutes."]}}